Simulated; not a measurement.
{"formula": "NaGeNbO5", "space_group": "P2_1/c", "property": "refractive index and optical absorption", "method": {"name": "r²SCAN by independent particles, moved to HSE06's gap, without excitons, local fields, phonons or spin–orbit coupling", "program": "dft", "known_error": "In our tests on 54 crystals with direct gaps over 1.2 eV, it missed the refractive index measured below the gap by 3% on average, while Abbe numbers were about a quarter too high, and absorption near the edge was often only half the measured."}, "notes": ["The onsets share the error of HSE06's gap. In our tests on 35 oxides of early transition metals to which it gave over 4 eV, HSE06's gap was always wider than the measured one, mostly an edge of absorption, by 1.0 eV on average.", "The remaining notes are on the crystal's structure and ground state.", "In a wide-gap oxide of Ti, V, Nb, Ta, Mo or W, the gap in r²SCAN is typically 0 to 15% below the measured edge of absorption, by our tests."], "structure": {"cell": {"a": 6.793, "b": 8.91, "c": 7.529, "beta": 115.27}, "sites": [["Na", "4e", 0.2406, 0.0813, 0.2056], ["Ge", "4e", 0.2458, 0.0634, 0.7478], ["Nb", "4e", 0.2596, 0.7389, 0.9797], ["O", "4e", 0.0459, 0.1805, 0.5816], ["O", "4e", 0.1517, 0.5494, 0.3862], ["O", "4e", 0.2533, 0.6784, 0.7475], ["O", "4e", 0.3619, 0.5467, 0.125], ["O", "4e", 0.4367, 0.189, 0.9094]], "relaxed_in": "r²SCAN", "starting_structure": "a measured one from the Crystallography Open Database"}, "values": {"refractive_index_at_long_wavelengths": 1.91, "electronic_permittivity": 3.64, "refractive_index_at_589_nm": 1.95, "refractive_index_at_589_nm_by_polarisation": {"nearly perpendicular to the bc plane": 1.92, "along b": 1.92, "at 8° from c": 2.01}, "birefringence_at_long_wavelengths": 0.078, "birefringence_at_589_nm": 0.085, "abbe_number": 31, "onset_of_direct_absorption_at_1_per_μm_eV": 5.27, "onset_above_band_gap_eV": 0.39, "onset_of_direct_absorption_at_10_per_μm_eV": 5.58, "direct_absorption_at_589_nm_per_μm": 0, "efficiency_of_an_ideal_solar_cell_0.5_μm_thick_by_direct_absorption_percent": 0.0}, "ground_state": {"method": "r²SCAN", "program": "dft", "energy_above_hull_meV_per_atom": 0, "magnetic_order": "none"}, "notes_on_the_results": {"notes": ["Every transition is moved up by 1.10 eV, which makes the least direct gap 4.88 eV, as in HSE06. That is also its band gap.", "The transition across r²SCAN's least direct gap, at Γ, is forbidden or nearly so: its Kane energy 2|p|²/m is under 0.01 eV. The first transition at that point whose mean Kane energy is 1 eV or more lies 0.82 eV higher.", "Direct absorption that is under 1 per μm, but can still matter in a thick piece, begins at the least direct gap of 4.88 eV.", "The polarisations' onsets lie close together: their spread, from where one reaches 1 per μm to where all do, is 0.06 eV.", "Up to 12 eV, the mean ε₂, smoothed, has peaks of 6.8 at 6.4 eV, 3.1 at 8.4 eV and 3.3 at 10.3 eV."]}, "run_times": {"this_property": ["HSE06 single point with band energies (32 atoms, 20 k-points, bands at 6 k-points): 39 s on 16 vCPUs (AMD EPYC).", "r²SCAN single point with independent-particle optics, 2 runs (32 atoms, 48 k-points): 34 s (1 k-point for the optics, 74 empty bands) and 6.9 min (111 empty bands) on 16 vCPUs.", "Together these used 2.2 vCPU-hours."]}}